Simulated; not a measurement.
{"formula": "AgPdF4", "space_group": "P2_1/c", "property": "effective masses", "method": {"name": "r²SCAN without spin–orbit coupling or phonons, as the bare bands' conductivity masses, averaged over each edge's carriers at 300 K", "program": "The DFT code and BoltzTraP2 26.3.1", "known_error": "We have no test on magnets or on bands as narrow as its holes', whose masses depend strongly on the functional, and whose real carriers often hop as small polarons."}, "notes": ["A carrier's mass is the harmonic mean over directions.", "The distance to the next band is the least at one k-point, among the states within 0.1 eV of the edge.", "The moments are held in their order, which a real crystal may have lost at 300 K. Another order, even of nearly the same energy, can halve or double a heavy mass.", "The remaining notes are on the crystal's structure and ground state.", "r²SCAN can choose the wrong magnetic order, or give one to a crystal that really has none."], "caution": "Some of these results are doubtful; see the notes after them.", "values": {"electron_mass_mₑ": 2.3, "electron_masses_by_direction_mₑ": {"along b": 1.9, "at 3° from [10−1]": 2.1, "at 4° from [101]": 3.3}, "electron_density_of_states_mass_mₑ": 2.8, "effective_density_of_conduction_states_at_300_K_per_cm3": 1.2e+20, "distance_to_the_next_conduction_band_of_its_spin_eV": 0.0, "hole_mass_mₑ": 3.6, "hole_masses_by_direction_mₑ": {"at 14° from [101]": 2.0, "along b": 4.7, "at 12° from [10−1]": 7.9}, "hole_density_of_states_mass_mₑ": 4.4, "effective_density_of_valence_states_at_300_K_per_cm3": 2.3e+20, "distance_to_the_next_valence_band_of_its_spin_eV": 0.0}, "structure": {"cell": {"a": 5.603, "b": 5.317, "c": 5.481, "beta": 97.32}, "sites": [["Ag", "2a", 0, 0, 0], ["Pd", "2d", 0.5, 0, 0.5], ["F", "4e", 0.1868, 0.1507, 0.3917], ["F", "4e", 0.3689, 0.8068, 0.8085]], "relaxed_in": "r²SCAN", "starting_structure": "a calculated one from the Alexandria database"}, "ground_state": {"method": "r²SCAN", "program": "dft", "energy_above_hull_meV_per_atom": 11, "magnetic_order": "antiferromagnetic"}, "notes_on_the_results": {"notes": ["The gap of these bands, 0.28 eV, is well under HSE06's, 1.29, so their edges may be other states than the real ones, or have other shapes.", "The magnetic cell is twice as large as the crystal's primitive cell. That folds the bands, so the next band can be the same one, brought from another wavevector.", "The remaining notes are on the crystal's structure and ground state.", "The crystal's relaxation moved far from the starting structure.", "Started from a learned potential's guess instead, DFT relaxes the crystal into another form, with space group P2_1/c and 13.39 Å³ per atom, which is 6 meV per atom lower, and which the energy above the hull doesn't count.", "Without a U, the gap in r²SCAN of a compound with moments on an open d shell can be several times too narrow."]}, "run_times": {"this_property": ["r²SCAN single point with band energies, 5 runs (24 atoms, 294 k-points, spin-polarised): from 56 s (bands at 55 k-points) to 2.2 min (bands at 320 k-points) on 16 vCPUs (AMD EPYC), summing to 8.0 min.", "BoltzTraP2, band interpolation and Boltzmann transport (24 atoms, 12 bands, 566 irreducible k-points): 11 s on 4 vCPUs (AMD EPYC).", "Together these used 2.1 vCPU-hours."]}}